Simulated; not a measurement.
{"formula": "MgNi2Sn2", "space_group": "Pmmn", "property": "surface energy and work function", "of": {"face": "(0 0 1)", "terminations": ["Ni, with Sn at 1.45 Å beneath it as cut", "MgSn, with Ni at 1.44 Å beneath it as cut"]}, "method": {"name": "r²SCAN on a slab", "program": "dft", "known_error": "In our r²SCAN tests, work functions were 0.2 eV too low on average and up to 0.7 (37 faces of 16 crystals), and five elements' mean surface energies within 21% of measurement; compounds' are untested."}, "notes": ["The slab has no spin, so any moment that Ni would take up at the face is left out.", "The surface stress is rough: in our test on one face of a metal, it went from 0.8 to 1.9 N/m with the mesh and the thickness.", "The slab's two sides differ, so its energy and stress are their means, and any pair of numbers is in the order of the terminations.", "The slab is bare and stoichiometric. A learned potential (PET-OMat) chose its cut and starting positions, from which r²SCAN relaxed it, with its middle held. A reconstruction may have been missed, and no other thickness was tried.", "The values leave out spin–orbit coupling."], "values": {"mean_surface_energy_J_per_m2": 1.18, "work_function_eV": [4.2, 3.78], "mean_tensile_surface_stress_averaged_over_directions_N_per_m": 0.0, "outer_atoms_move_out_from_slab_middle_A": [{"Ni": -0.3}, {"Sn": 0.04, "Mg": -0.02}]}, "structure": {"origin_choice": 2, "cell": {"a": 4.276, "b": 4.4, "c": 9.139}, "sites": [["Mg", "2a", 0.25, 0.25, 0.1705], ["Ni", "2b", 0.25, 0.75, 0.0093], ["Ni", "2b", 0.25, 0.75, 0.3348], ["Sn", "2a", 0.25, 0.25, 0.4929], ["Sn", "2a", 0.25, 0.25, 0.836]], "relaxed_in": "r²SCAN", "starting_structure": "a calculated one from the Alexandria database", "slab": {"atoms": 20, "thickness_A": 18.3, "surface_cell": {"a": 4.28, "b": 4.4, "gamma": 90.0}}}, "ground_state": {"method": "r²SCAN", "program": "dft", "energy_above_hull_meV_per_atom": 6, "magnetic_order": "none"}, "notes_on_the_results": {"notes": ["The cut breaks 10.6 Mg–Ni (2.66 Å), 10.6 Ni–Sn (2.65 Å), 5.3 Mg–Sn (2.95 Å), 5.3 Ni–Ni (2.97 Å) and 5.3 Sn–Sn (3.14 Å) bonds per nm², for the two new faces together.", "Another cut of this face gives 1.24 J/m², as the mean of its two sides."]}, "run_times": {"this_property": ["The learned potential PET-OMat, first guess at the structure, which DFT may not use (10 atoms): 9 s on 4 vCPUs (AMD EPYC).", "The learned potential PET-OMat, screening and relaxations of candidate slabs, 3 runs (at most 112 atoms): from 34 s (1 face) to 2.8 min (14 faces) on 16 vCPUs, summing to 4.2 min.", "r²SCAN relaxation in a fixed cell, 4 runs (cell with vacuum): from 24 s (20 atoms, 81 k-points, 4 steps) to 34 s (30 atoms, 36 k-points, 5 steps) on 16 vCPUs (AMD EPYC), summing to 2.0 min.", "r²SCAN single point, 3 runs: from 47 s (10 atoms, 1,170 k-points) to 2.9 min (30 atoms, 78 k-points, cell with vacuum) on 4 vCPUs (Intel Xeon), summing to 5.1 min.", "r²SCAN single point, 5 runs: from 16 s (10 atoms, 1,352 k-points) to 66 s (40 atoms, 81 k-points, cell with vacuum) on 16 vCPUs, summing to 3.2 min.", "Together these used 2.9 vCPU-hours.", "These runs were for 4 cuts of its faces together."]}}